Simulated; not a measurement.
{"formula": "Mg4Ni2GaAl", "space_group": "P-6m2", "property": "relaxed structure and formation energy", "method": {"name": "r²SCAN", "program": "dft", "known_error": "On alloys and other crystals with few anions or none in our tests, it missed measured formation enthalpies by 0.05 eV per atom and volumes by 1.5% on average. Its competing phases and elements may have used any of our builds. Put on one zero, their energies agreed within 0.13 meV per atom in nine of ten, but about one magnetic run in fifty ended in another state."}, "notes": ["A learned potential took the relaxation's first steps, and DFT finished it. No distortion of lower symmetry was looked for, except any that an order of spins or orbitals brings, so the crystal may be unstable against one.", "The hull is built from a list of measured and predicted phases of these elements, in the same method. Most of those were relaxed by a learned potential and then loosely by DFT, which in a few left the potential's cell as it was.", "In our tests the cohesive energies of 22 transition metals missed by 0.4 eV per atom on average, and a compound carries its elements' errors in proportion.", "The states at the Fermi level are averaged over about 0.1 eV.", "A label such as Mg1 counts that element's sites, in the structure's order.", "Our list of phases has no other structure of this formula, so none was compared."], "values": {"formation_energy_eV_per_atom": -0.239, "energy_above_hull_meV_per_atom": 74, "cohesive_energy_eV_per_atom": 3.06, "band_gap_eV": 0.0, "states_at_fermi_level_per_eV_per_atom": 0.32, "unenhanced_sommerfeld_coefficient_mJ_per_K2_per_mol_of_atoms": 0.74, "density_g_per_cm3": 3.9, "volume_Å3_per_atom": 16.55, "magnetic_order": "none", "dimensions_of_bonding": 3, "is_polar": false, "nearest_neighbours_Å": {"Ni–Al": 2.44, "Ni–Ga": 2.44, "Mg–Ni": 2.82}, "neighbours": {"Mg1": "4 Ni (3 at 2.83 and 1 at 2.86 Å), 3 Al at 2.83 Å and 4 Mg (3 at 2.83 and 1 at 2.85 Å)", "Mg2": "4 Ni (3 at 2.82 and 1 at 2.86 Å), 3 Ga at 2.82 Å and 4 Mg (3 at 2.83 and 1 at 2.84 Å)", "Ni1": "3 Ga at 2.44 Å and 8 Mg (6 at 2.82 and 2 at 2.86 Å)", "Ni2": "3 Al at 2.44 Å and 8 Mg (6 at 2.83 and 2 at 2.86 Å)", "Ga": "3 Ni at 2.44 Å and 6 Mg at 2.82 Å", "Al": "3 Ni at 2.44 Å and 6 Mg at 2.83 Å"}, "lowest_mixture_of_other_formulas": [{"formula": "MgNiGa", "space_group": "Cmcm", "share_of_atoms": 0.375, "formation_energy_eV_per_atom": -0.383, "structure_is_from": "our own calculations"}, {"formula": "Mg", "share_of_atoms": 0.375}, {"formula": "NiAl", "space_group": "Pm-3m", "share_of_atoms": 0.25, "formation_energy_eV_per_atom": -0.676, "structure_is_from": "the Materials Project"}], "energy_above_that_mixture_meV_per_atom": 74}, "structure": {"cell": {"a": 4.227, "c": 8.558}, "sites": [["Mg", "2g", 0, 0, 0.3337], ["Mg", "2h", "1/3", "2/3", 0.1662], ["Ni", "1a", 0, 0, 0], ["Ni", "1d", "1/3", "2/3", 0.5], ["Ga", "1e", "2/3", "1/3", 0], ["Al", "1f", "2/3", "1/3", 0.5]], "relaxed_in": "r²SCAN", "before_relaxation": {"source": "a calculated one from the Open Quantum Materials Database", "space_group": "P-6m2", "cell": {"a": 4.269, "c": 8.535}, "sites": [["Mg", "2g", 0, 0, 0.3322], ["Mg", "2h", "1/3", "2/3", 0.1679], ["Ni", "1a", 0, 0, 0], ["Ni", "1d", "1/3", "2/3", 0.5], ["Ga", "1e", "2/3", "1/3", 0], ["Al", "1f", "2/3", "1/3", 0.5]]}}, "notes_on_the_results": {"notes": ["The formation energy is relative to hcp Mg, ferromagnetic fcc Ni, α-Ga and fcc Al.", "No lower state came from starting with parallel spins."]}, "run_times": {"relaxation_and_ground_state": ["The learned potential PET-OMat, first guess at the structure, which DFT may not use (8 atoms): 7 s on 4 vCPUs (AMD EPYC).", "r²SCAN single point, 5 runs (8 atoms): from 13 s (324 k-points, light settings) to 29 s (864 k-points) on 4 vCPUs (Intel Xeon), summing to 1.7 min.", "r²SCAN relaxation (8 atoms, 405 k-points, 6 steps): 30 s on 4 vCPUs (Intel Xeon).", "r²SCAN single point with band energies (8 atoms, 405 k-points, bands at 158 k-points): 46 s on 4 vCPUs (Intel Xeon).", "Together these used 12 vCPU-minutes."]}}